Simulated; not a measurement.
{"formula": "Mg2ScCr3S8", "space_group": "R-3m", "property": "electric field gradients and quadrupole couplings", "method": {"name": "r²SCAN", "program": "dft", "known_error": "In our tests on 74 crystals, none a known magnet or with a U, 83 quadrupole couplings lay typically 10% from the measured ones, but small ones can be far off, and in four salts with nearly degenerate d orbitals Fe's Mössbauer splittings were mostly 1.6 to 3 times too large."}, "notes": ["The gradients are for atoms at rest. Vzz is the tensor's principal value of largest size. A coupling is the size of eQVzz/h, for the isotope's tabulated quadrupole moment Q (Stone, IAEA, INDC(NDS)-0833, 2021). A site's number counts its element's sites in the structure's order.", "The gradients are those of the magnetic state, whose order, uneven filling of the orbitals or slight distortion can give a site a gradient or an asymmetry that the structure's symmetry forbids. Where it makes a site's atoms differ, the largest is given. An NQR line leaves out the hyperfine field of that order, which would split it.", "The remaining notes are on the crystal's structure and ground state.", "r²SCAN can choose the wrong magnetic order, or give one to a crystal that really has none."], "caution": "The crystal's structure or ground state is in some doubt; see the notes after the results.", "values": {"sites": {"Mg": {"Vzz_1e21_V_per_m2": -0.128, "asymmetry": 0.0, "isotope": "25Mg", "quadrupole_coupling_size_MHz": 0.614, "highest_NQR_line_MHz": 0.184}, "Sc": {"Vzz_1e21_V_per_m2": -1.05, "asymmetry": 0.0, "Vzz_axis": "along c", "isotope": "45Sc", "quadrupole_coupling_size_MHz": 5.58, "highest_NQR_line_MHz": 1.2}, "Cr": {"Vzz_1e21_V_per_m2": 1.25, "asymmetry": 0.25, "isotope": "53Cr", "quadrupole_coupling_size_MHz": 4.53, "highest_NQR_line_MHz": 2.29}, "S1": {"Vzz_1e21_V_per_m2": -0.6, "asymmetry": 0.0, "isotope": "33S", "quadrupole_coupling_size_MHz": 1.0, "highest_NQR_line_MHz": 0.5}, "S2": {"Vzz_1e21_V_per_m2": -5.13, "asymmetry": 0.22, "isotope": "33S", "quadrupole_coupling_size_MHz": 8.61, "highest_NQR_line_MHz": 4.34}}}, "structure": {"cell": {"a": 7.28, "c": 17.864}, "sites": [["Mg", "6c", 0, 0, 0.3756], ["Sc", "3a", 0, 0, 0], ["Cr", "9d", 0.5, 0, 0.5], ["S", "6c", 0, 0, 0.2374], ["S", "18h", 0.1549, 0.8451, 0.0919]], "relaxed_in": "r²SCAN", "starting_structure": "a calculated one from the Materials Project"}, "ground_state": {"method": "r²SCAN", "program": "dft", "energy_above_hull_meV_per_atom": 21, "magnetic_order": "antiferromagnetic"}, "notes_on_the_results": {"notes": ["The remaining notes are on the crystal's structure and ground state.", "Without a U, the gap in r²SCAN of a compound with moments on an open d shell can be several times too narrow."]}, "run_times": {"this_property": ["r²SCAN single point with electric field gradients (28 atoms, 98 k-points, spin-polarised): 23 s on 16 vCPUs (AMD EPYC)."]}}